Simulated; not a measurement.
{"formula": "BiSbTe3", "space_group": "P2/m", "property": "a dopant's or impurity's charge states, levels and formation energy", "of": {"defect": "interstitial Al"}, "series": ["Guests between the atoms in BiSbTe3 (P2/m)", "Al between the atoms in different crystals"], "results": {"r²SCAN+rVV10": {"method": {"name": "r²SCAN+rVV10 supercell at one k-point, searched from several starting structures in PBEsol, corrected for its size, and set against HSE06's band edges, with the energies of the states that are stable or nearly so from a larger supercell of 100 atoms at four k-points", "program": "VASP 6.6.1 for the supercells and the alignment of the band edges, and our DFT code for the host's permittivities, gap in HSE06 and competing phases, with our own scripts for the search, the relaxations and the size correction", "known_error": "As it's run here, against 10 measured levels of interstitials (all in Si or Ge), this method was 0.08 eV off on average, or 7% of the gap (18% at worst), where guessing mid-gap is 27% off. Any that it didn't find in the gap (2) count as at its edge. That passed our mark. For impurities of all sorts it missed our pass mark in Ge, since it lacked over a fifth of the levels and it often mistook the change from one guest to another: 29 levels were 24% of the gap off on average, and mostly too high. The tests of the method as it's run here weren't blind: the calculation, and our rules for which values count, were refined after results on those cases had been seen, though nothing was fitted to them. Formation energies were checked only for 8 interstitial 3d metals in Si, and were 0.43 eV (16%) from measured ones on average, and mostly too low.", "formation_energies": "They are VASP's, all lowered by 0.08 eV, which is our DFT code's difference from it on single points at a charge of +3, each with its own elements. That is because VASP's PAW files here are lighter."}, "values": {"host_band_gap_in_HSE06_eV": 0.6, "stable_charges": [3, 1], "further_charges_may_be_stable": true, "transition_levels": [{"charges": "+3/+1", "above_valence_band_eV": 0.32, "below_conduction_band_eV": 0.28}], "formation_energy_with_fermi_level_at_valence_band_top_eV": {"+3": 0.23, "+1": 0.88}, "formation_energy_with_fermi_level_in_mid_gap_eV": 1.14, "growth_for_these_energies": {"favours_the_defect": "most", "chemical_potentials_from_elements_at_0_K_eV": {"Al": -1.02}, "in_equilibrium_with": ["elemental Sb", "solid Sb₂Te₃ from the Materials Project", "solid Bi₂Te₃ from the Materials Project", "solid BiAl₂Te₄ (structure by analogy)"]}}, "bader_charges": {"method": "Bader's partition of r²SCAN+rVV10's density in our DFT code, on VASP's structures and spins, in units of e. They are usually much smaller than formal charges.", "by_the_cell's_charge": {"+3": {"guest": 2.03, "nearest_neighbours": [{"element": "Te", "count": 4, "mean_charge": -0.75, "in_the_perfect_crystal": -0.39}]}, "+1": {"guest": 1.9, "nearest_neighbours": [{"element": "Sb", "count": 1, "mean_charge": -0.08, "in_the_perfect_crystal": 0.6}, {"element": "Te", "count": 3, "mean_charge": -0.88, "in_the_perfect_crystal": -0.58}]}}}, "second_code": {"method": "Our DFT code repeated the stable states in r²SCAN+rVV10 as single points on VASP's structures and spins, with its own PAW files and its own energies of the elements. It then searched each for a lower electronic state, with the spin free and the atoms held. The structures, the band edges, any change in a larger supercell and any hydrogen-like estimate are taken from the first calculation, so those aren't checked.", "levels_above_valence_band": {"(+3/+1)": {"VASP_eV": 0.32, "dft_eV": 0.33, "difference_as_percent_of_the_gap": 0.7}}, "formation_energy_from_the_elements_in_mid_gap": {"VASP_eV": 0.2, "dft_eV": 0.12, "difference_as_percent": -39.5}, "search_by_charge": {"+3": "It found no state more than 0.05 eV lower.", "+1": "It found no state more than 0.05 eV lower."}}}, "HSE06": {"method": {"name": "HSE06 supercell at one k-point, with the atoms relaxed from where r²SCAN+rVV10 left them after a search in PBEsol, and corrected for its size, with r²SCAN+rVV10's changes of energy in a larger supercell of 100 atoms at four k-points", "program": "Our DFT code, after the semilocal runs in VASP 6.6.1, with our own scripts for the search, the relaxations and the size correction", "known_error": "As it's run here, against 9 measured levels of interstitials (all in Si or Ge), this method was 0.13 eV off on average, or 12% of the gap (28% at worst), where guessing mid-gap is 26% off. Any that it didn't find in the gap (2) count as at its edge. That missed our pass mark, since it lacked over a fifth of the levels. It gave no value for 1 more. For impurities of all sorts it missed our pass mark in Ge, since it lacked over a fifth of the levels and it often mistook the change from one guest to another: 30 levels were 24% of the gap off on average, and mostly too high. The tests of the method as it's run here weren't blind: the calculation, and our rules for which values count, were refined after results on those cases had been seen, though nothing was fitted to them."}, "values": {"host_band_gap_eV": 0.63, "stable_charges": null, "transition_levels": [{"charges": "+3/+1", "above_valence_band_eV": 0.36, "below_conduction_band_eV": 0.28}, {"charges": "+1/0", "above_valence_band_eV": null, "below_conduction_band_eV": null}]}}, "DD-RSH-CAM": {"method": {"name": "DD-RSH-CAM supercell at one k-point, with the atoms relaxed from where r²SCAN+rVV10 left them after a search in PBEsol, and corrected for its size, with r²SCAN+rVV10's changes of energy in a larger supercell of 100 atoms at four k-points", "program": "Our DFT code, after the semilocal runs in VASP 6.6.1, with our own scripts for the search, the relaxations and the size correction", "known_error": "As it's run here, against 9 measured levels of interstitials (all in Si or Ge), this method was 0.23 eV off on average, or 20% of the gap (54% at worst), and mostly too high, where guessing mid-gap is 26% off. Any that it didn't find in the gap (2) count as at its edge. That missed our pass mark, since it lacked over a fifth of the levels. It gave no value for 1 more. For impurities of all sorts it missed our pass mark in Ge, since it lacked over a fifth of the levels and it often mistook the change from one guest to another: 30 levels were 23% of the gap off on average, and mostly too high. The tests of the method as it's run here weren't blind: the calculation, and our rules for which values count, were refined after results on those cases had been seen, though nothing was fitted to them."}, "values": {"host_band_gap_eV": 0.47, "stable_charges": null, "transition_levels": [{"charges": "+3/+1", "above_valence_band_eV": 0.23, "below_conduction_band_eV": 0.24}, {"charges": "+1/0", "above_valence_band_eV": null, "below_conduction_band_eV": null}]}}}, "agreement": "This defect has no settled list of stable charges in HSE06 or DD-RSH-CAM, so the functionals aren't compared on those, or on whether it has donor or acceptor levels. The one level that can be compared is (+3/+1): r²SCAN+rVV10, HSE06 and DD-RSH-CAM put it 53%, 57% and 49% of the way up their gaps, and differ by 8% of the gap. Levels that aren't settled in HSE06 and DD-RSH-CAM are left out of this comparison, and may differ more. These results aren't independent: the hybrids start from r²SCAN+rVV10's structures and spins, or from each other's, and try no other charge, and r²SCAN+rVV10 takes HSE06's band edges.", "formation_energy_from_the_elements_in_mid_gap": {"about": "The guest comes from its element at 0 K, and any atom that it replaces returns to its own, so no compound limits their chemical potentials. The Fermi level is in the middle of HSE06's gap, and each method has its own lowest charge there. The elements have r²SCAN's structures and magnetic orders in each method, but for weak moments and moves worth under 0.05 eV, and any change that r²SCAN found in a larger supercell is added in each. Unless it's noted otherwise, the r²SCAN and rev-vdW-DF2 values are VASP's, shifted by our DFT code's difference from it on single points in r²SCAN. The HSE06 value comes from the same code and supercells as its levels, with no dispersion forces. The rev-vdW-DF2 value comes from single points in VASP on r²SCAN's structures and spins, at each charge within 0.5 eV of the lowest in r²SCAN. HSE06's and rev-vdW-DF2's formation energies haven't been checked against measurements. The charge in mid-gap is +3 in r²SCAN+rVV10, +1 in rev-vdW-DF2.", "r²SCAN+rVV10": {"program": "VASP, shifted towards our DFT code", "charge": 3, "energy_eV": 0.12}, "HSE06": {"no_value": "It isn't settled in this method."}, "rev-vdW-DF2": {"program": "VASP, shifted towards our DFT code", "charge": 1, "energy_eV": 0.29}, "agreement": {"on_the_sign": "they agree", "spread_eV": 0.17, "spread_as_percent_of_the_mean_size": 83}}, "explaining_quantities": {"about": "These are for the first supercell, and the charges that came out stable, except those whose energy is only an estimate. Each functional relaxes from the last one's structure, and stops once it's predicted to gain under 8 meV more (16 in r²SCAN, after its first step), so distances may be a few hundredths of an Å off its own minimum, or still the last one's. One k-point can split bonds that should be equal, by as much as 6% for a soft centre in a narrow gap, and so a splitting of that size doesn't show a real distortion. A guest's move off its site may be false too. Orbitals are Kohn–Sham ones at the supercell's one k-point, which misses the band edges, and count from that functional's own valence-band top with no correction for the cell's charge, so they aren't transition levels. The nearest atoms needn't all be bonded.", "host_band_edges_on_r²SCAN+rVV10's_structure_with_the_mean_potentials_aligned": {"r²SCAN+rVV10": {"valence_band_top_eV": 0.0, "conduction_band_bottom_eV": 0.44}, "HSE06": {"valence_band_top_eV": -0.16, "conduction_band_bottom_eV": 0.44}}, "host_static_permittivity_in_r²SCAN_principal_values": [27.1, 157.0, 159.9], "r²SCAN+rVV10": {"moments_and_shares": "within VASP's atomic spheres", "by_charge": {"+3": {"nearest_atoms_Å": {"Te": [2.56, 2.6, 2.61, 2.64]}, "largest_move_of_a_host_atom_Å": 0.46, "the_cell's_moment_μB": 0, "highest_filled_orbital": {"eV": -0.29, "percent_on_the_guest": 0}, "lowest_empty_orbital": {"eV": 0.62, "percent_on_the_guest": 1}}, "+1": {"nearest_atoms_Å": {"Te": [2.63, 2.64, 2.65], "Sb": [2.65]}, "largest_move_of_a_host_atom_Å": 1.74, "the_cell's_moment_μB": 0, "highest_filled_orbital": {"eV": -0.17, "percent_on_the_guest": 0}, "lowest_empty_orbital": {"eV": 0.69, "percent_on_the_guest": 0}}}}, "HSE06": {"moments_and_shares": "Hirshfeld's and Voronoi's, in our DFT code", "by_charge": {"+3": {"is_settled": false, "nearest_atoms_Å": {"Te": [2.56, 2.59, 2.6, 2.62]}, "largest_move_of_a_host_atom_Å": 0.41, "the_cell's_moment_μB": 0, "highest_filled_orbital": {"eV": -0.28, "percent_on_the_guest": 1}, "lowest_empty_orbital": {"eV": 0.92, "percent_on_the_guest": 1}}, "+1": {"is_settled": false, "nearest_atoms_Å": {"Te": [2.63, 2.64, 2.65], "Sb": [2.67]}, "largest_move_of_a_host_atom_Å": 1.78, "the_cell's_moment_μB": 0, "highest_filled_orbital": {"eV": -0.14, "percent_on_the_guest": 1}, "lowest_empty_orbital": {"eV": 0.97, "percent_on_the_guest": 1}}}}, "DD-RSH-CAM": {"moments_and_shares": "Hirshfeld's and Voronoi's, in our DFT code", "by_charge": {"+3": {"is_settled": false, "nearest_atoms_Å": {"Te": [2.57, 2.6, 2.61, 2.64]}, "largest_move_of_a_host_atom_Å": 0.45, "the_cell's_moment_μB": 0, "highest_filled_orbital": {"eV": -0.29, "percent_on_the_guest": 1}, "lowest_empty_orbital": {"eV": 0.72, "percent_on_the_guest": 1}}, "+1": {"is_settled": false, "nearest_atoms_Å": {"Te": [2.64, 2.65, 2.66], "Sb": [2.69]}, "largest_move_of_a_host_atom_Å": 1.79, "the_cell's_moment_μB": 0, "highest_filled_orbital": {"eV": -0.17, "percent_on_the_guest": 1}, "lowest_empty_orbital": {"eV": 0.78, "percent_on_the_guest": 1}}}}}, "structure": {"host": {"relaxed_in": "r²SCAN+rVV10", "relaxed_by": "our DFT code", "cell": {"a": 7.526, "b": 4.339, "c": 10.692, "beta": 103.61}, "sites": [["Bi", "2m", 0.3967, 0, 0.1951], ["Sb", "2n", 0.1013, 0.5, 0.8084], ["Te", "1a", 0, 0, 0], ["Te", "1e", 0.5, 0.5, 0], ["Te", "2m", 0.2064, 0, 0.646], ["Te", "2n", 0.2771, 0.5, 0.3604]], "starting_structure": "an ordered model of a disordered alloy, made by putting other elements into a structure from the Materials Project or the Crystallography Open Database and relaxing it with the learned potential PET-OMat"}, "defect_in_r²SCAN+rVV10": {"supercell_vectors_Å": [[-7.526, 8.678, 0.004], [5.016, 4.339, 10.388], [2.51, 8.678, -10.393]], "the_16_nearest_atoms_from_the_guest_by_charge_Å": {"+3": [["Te", 0.05, 0.02, 2.56], ["Te", 1.3, -2.09, -0.84], ["Te", 1.32, 2.1, -0.84], ["Te", -2.52, 0.01, -0.76], ["Bi", -1.26, 2.19, -2.56], ["Bi", -1.33, -2.2, -2.6], ["Sb", 2.56, -0.01, -2.69], ["Te", -0.03, -0.01, -4.56], ["Te", 3.67, -2.12, 2.16], ["Bi", -1.42, -2.29, 3.94], ["Te", -0.04, -4.32, 2.07], ["Te", 0.0, 4.32, 2.08], ["Te", 3.71, 2.17, 2.14], ["Sb", 2.75, 0.05, 3.94], ["Bi", -1.4, 2.32, 3.97], ["Te", -3.9, -2.14, 2.18]], "+1": [["Te", -1.22, 2.1, 1.02], ["Te", -1.23, -2.11, 1.01], ["Sb", 0.02, 0.04, -2.65], ["Te", 2.46, 0.01, 0.99], ["Bi", 1.25, -2.15, 3.1], ["Te", 1.29, -2.62, -2.77], ["Sb", -2.51, 0.01, 3.15], ["Te", -2.88, -0.03, -2.82], ["Bi", 1.26, 2.19, 3.15], ["Te", 1.41, 2.7, -2.74], ["Bi", -3.79, 2.17, -0.93], ["Bi", 3.79, 2.2, -0.98], ["Sb", 0.03, 4.41, -0.85], ["Bi", 3.78, -2.24, -0.99], ["Sb", -0.03, -4.42, -0.89], ["Bi", -3.83, -2.23, -0.96]]}}}, "notes": {"on all the methods": ["Charges from +3 to +1 were calculated, in a supercell of 50 atoms whose images lie 11.5 Å apart. There, at one mean-value k-point, away from Γ, VASP relaxed 105 defect structures with PBEsol, and then, with r²SCAN+rVV10, the best at each charge that the defect held. A relaxation stops, often at its first step in the second functional, once it is predicted to gain under 4 meV more in the first or 8 meV in the second (16 after its first step), and that gain is counted. One that runs out of steps may have up to 50 meV left. The size correction (after Kumagai and Oba) uses a static permittivity of 27 to 160 by axis. Across a direct gap of only 0.47 eV that permittivity may be too large, and so the correction too small. It may also be unconverged. Of the structures in PBEsol, 72 began from random places, at charges of +3, +2 and +1, and 15 of these came to no usable end. An earlier best structure at each such charge was also relaxed further in PBEsol, towards a tolerance of 0.2 meV. Where PBEsol left other forms near the best there, the lowest few were relaxed in r²SCAN+rVV10 too. Last, five in PBEsol began from the best structure of a nearby charge. That stage, with its finds carried to nearby charges, lowered the first supercell's own state by 0.83 eV at +1.", "Only its likeliest places and some random ones were calculated, so a lower one may have been missed.", "A guest that takes a host atom's site, and leaves that atom between the others, can count as this defect too, but the search often misses such forms. The values aren't compared with those of the two as separate defects, which may cost less.", "Only the nearest neighbours are listed, so longer bonds may be left out.", "Every value leaves out spin–orbit coupling, which in r²SCAN+rVV10 narrows the host's gap by 0.35 eV (78%).", "The host was relaxed with its symmetry kept. On a coarser k-mesh that both codes took, VASP's gap with the supercell's PAW files differs from our DFT code's in HSE06 by −0.069 eV (−11.4%), and in DD-RSH-CAM by −0.055 eV (−11.9%). The conduction-band bottom is set by our DFT code's gap, so depths below it from VASP's cells would change by as much against VASP's own.", "DD-RSH-CAM's share of exact exchange comes from the electronic permittivity in r²SCAN, and wasn't made self-consistent. Fitted to the screening in the random-phase approximation on r²SCAN's bands, its inverse range is 1.17 Å⁻¹.", "Spin–orbit coupling closes the host's gap in r²SCAN, or nearly does, and may invert its bands, so that gap's change may understate how far the edges move.", "The search can still miss a lower structure. In 91 settled defects of a random sample, twelve further random starting structures at each charge that they held lowered the least energy at some Fermi level by over 0.1 eV in 11, in r²SCAN's first supercell. The median of those falls was 0.4 eV (17% of the gap), and the largest 1.9 eV. Counting unstable charges too, 27 of 424 states fell by over 0.1 eV. This record's search had one more round than was tested there, and how often that still misses a structure wasn't measured.", "To scale any error here, 0.1 eV is 17% of this crystal's gap in HSE06. The tests and other runs of ours that the methods' notes cite mostly used earlier builds of the programs."], "on r²SCAN+rVV10": ["Aligned by the mean electrostatic potential, HSE06's valence-band top lies 0.16 eV below r²SCAN+rVV10's, and its conduction-band bottom 0.01 eV above r²SCAN+rVV10's, whose gap is 0.44 eV with the supercell's settings. Unless it is said below, a deep level stays put while those edges move, so its depth changes by that edge's shift.", "With r²SCAN+rVV10, VASP also relaxed the states that are stable or nearly so in a larger supercell, of 100 atoms whose images lie 15.1 Å apart, and corrected them likewise. That changed their energies by +0.01 eV at +3, +0.12 eV at +2 and +0.07 eV at +1. In that cell they and the perfect crystal were last relaxed with four k-points in place of one, which by itself changed their energies by up to 0.01 eV, except that a state with a trapped or a widely spread carrier kept one, and takes that change from a state without it. The results include those changes, while the structures are the first cell's. Any other charge takes the change of the nearest one that was repeated. Counting from the valence-band top, the first cell alone gave (+3/+1) at 0.29 eV; (+1/0) shallow, under 0.01 eV from the conduction-band bottom by a hydrogen-like model. Not all of that is settled.", "The level (+3/+1) takes more than one electron at once (negative U), and there the charge +2 lies 0.28 eV higher by a hydrogen-like estimate.", "At a charge of +3, it has 4 Te at 2.56 to 2.64 Å. At a charge of +1, it has 3 Te at 2.64 Å and 1 Sb at 2.65 Å, and one Sb atom has moved 1.7 Å away from it.", "These energies put the crystal 2 meV per atom above its competing phases of other formulas, which is within the functional's error, so it is taken as level with them, which narrows the chemical potentials' range or fixes them. From its element at 0 K, whatever else that would form, it costs 1.02 eV less.", "No run was made at a negative charge, since the search stops where PBEsol shows no level of the defect's own for more electrons, so such a state isn't ruled out.", "No charge more negative than +1 was calculated. The defect may rearrange again to take more carriers, so which of those are stable isn't known.", "These numbers aren't settled, and are only for information. With the Fermi level at the valence-band top, the formation energy came out at 1.48 eV at a charge of 0. Counted from the valence-band top, the runs put the level (+1/0) at 0.60 eV.", "The chemical potentials rest on energies at 0 K in r²SCAN+rVV10, by our DFT code, of the elements, the host and any competing phases, each relaxed within its symmetry and searched for lower magnetic states in small cells. Those phases were picked from lists of known and predicted crystals by earlier calculations and learned potentials' estimates, so one may have been missed. Unmeasured cells that seem to be only the host with a little of the guest weren't counted.", "The potentials depend on a compound of which our lists have no measured structure. If it isn't really so stable, the defect would usually cost less."], "on HSE06": ["Our DFT code then relaxed the perfect cell and three of the defect's structures in HSE06, on the same lattice but without dispersion forces. The perfect cell's atoms moved by up to 0.05 Å, which gained 0.05 eV, and the defect's structures were given the same moves beforehand. The valence-band top and the gap of 0.63 eV are HSE06's by our DFT code for the crystal's own cell, whose atoms were relaxed likewise, but on a k-mesh and with its symmetry kept. That widened the gap by 0.03 eV.", "The study in r²SCAN has these doubts. No charge more negative than +1 was calculated. The defect may rearrange again to take more carriers, so which of those are stable isn't known. The hybrid started only from its structures, so a level beside a charge of 0 isn't settled here either.", "At each structure's end our DFT code searched for a lower electronic state, with the net spin free. The atoms were held in that search, so it can miss a state that is lower only once they have moved. For the states that count it found none more than 0.03 eV lower.", "With r²SCAN+rVV10, VASP also relaxed the states that are stable or nearly so in a larger supercell, of 100 atoms whose images lie 15.1 Å apart, and corrected them likewise. That changed their energies by +0.01 eV at +3, +0.12 eV at +2 and +0.07 eV at +1. In that cell they and the perfect crystal were last relaxed with four k-points in place of one, which by itself changed their energies by up to 0.01 eV, except that a state with a trapped or a widely spread carrier kept one, and takes that change from a state without it. HSE06 wasn't run in that cell, and its energies at those charges are given the same changes. Any other charge takes the change of the nearest one that was repeated.", "As the Fermi level rises through the gap, the defect's charge seems to go from +3 to +1, then 0. (+3/+1) lies 0.36 eV above the valence-band top and 0.28 eV below the conduction-band bottom. It takes more than one electron at once (negative U), and there the charge +2 lies 0.27 eV higher by a hydrogen-like estimate. (+1/0) is shallow: no supercell had that charge, and a hydrogen-like model with a calculated band mass of 0.17 free-electron masses binds it by under 0.01 eV. No negative state was found to be stable in the gap.", "Counting from the valence-band top, the study from r²SCAN+rVV10's energies, in HSE06's gap of 0.60 eV on r²SCAN's structure, has (+3/+1) at 0.32 eV; (+1/0) shallow, under 0.01 eV from the conduction-band bottom by a hydrogen-like model. Not all of that study's levels are settled.", "At a charge of +3, it has 4 Te at 2.56 to 2.62 Å. At a charge of +1, it has 3 Te at 2.64 Å and 1 Sb at 2.67 Å, and one Sb atom has moved 1.8 Å away from it.", "The defect's own relaxation in HSE06 gained 0.04 eV at +3, 0.02 eV at +2 and 0.02 eV at +1.", "No run was made at a charge of 0, so a deeper state there isn't ruled out. No run was made at a negative charge, since the search stops where PBEsol shows no level of the defect's own for more electrons, so such a state isn't ruled out."], "on DD-RSH-CAM": ["Our DFT code then relaxed the perfect cell and three of the defect's structures in DD-RSH-CAM, on the same lattice but without dispersion forces. The perfect cell's atoms moved by up to 0.02 Å, which gained 0.00 eV, and the defect's structures were given the same moves beforehand. The valence-band top and the gap of 0.47 eV are DD-RSH-CAM's by our DFT code for the crystal's own cell, whose atoms were relaxed likewise, but on a k-mesh and with its symmetry kept. That widened the gap by 0.01 eV. DD-RSH-CAM's share of exact exchange falls from 100% at short range to 3% at long range, which is the inverse of the crystal's electronic permittivity, and is half way between at 0.4 Å.", "The study in r²SCAN has these doubts. No charge more negative than +1 was calculated. The defect may rearrange again to take more carriers, so which of those are stable isn't known. The hybrid started only from its structures, so a level beside a charge of 0 isn't settled here either.", "At each structure's end our DFT code searched for a lower electronic state, with the net spin free. The atoms were held in that search, so it can miss a state that is lower only once they have moved. For the states that count it found none more than 0.03 eV lower.", "With r²SCAN+rVV10, VASP also relaxed the states that are stable or nearly so in a larger supercell, of 100 atoms whose images lie 15.1 Å apart, and corrected them likewise. That changed their energies by +0.01 eV at +3, +0.12 eV at +2 and +0.07 eV at +1. In that cell they and the perfect crystal were last relaxed with four k-points in place of one, which by itself changed their energies by up to 0.01 eV, except that a state with a trapped or a widely spread carrier kept one, and takes that change from a state without it. DD-RSH-CAM wasn't run in that cell, and its energies at those charges are given the same changes. Any other charge takes the change of the nearest one that was repeated.", "As the Fermi level rises through the gap, the defect's charge seems to go from +3 to +1, then 0. (+3/+1) lies 0.23 eV above the valence-band top and 0.24 eV below the conduction-band bottom. It takes more than one electron at once (negative U), and there the charge +2 lies 0.24 eV higher by a hydrogen-like estimate. (+1/0) is shallow: no supercell had that charge, and a hydrogen-like model with a calculated band mass of 0.17 free-electron masses binds it by under 0.01 eV. No negative state was found to be stable in the gap.", "Counting from the valence-band top, the study from r²SCAN+rVV10's energies, in HSE06's gap of 0.6 eV, has (+3/+1) at 0.32 eV; (+1/0) shallow, under 0.01 eV from the conduction-band bottom by a hydrogen-like model. That puts (+3/+1) 0.28 eV below HSE06's conduction-band bottom. Not all of that study's levels are settled.", "At a charge of +3, it has 4 Te at 2.57 to 2.64 Å. At a charge of +1, it has 3 Te at 2.65 Å and 1 Sb at 2.69 Å, and one Sb atom has moved 1.8 Å away from it.", "The defect's own relaxation in DD-RSH-CAM gained 0.01 eV at +3, 0.01 eV at +2 and 0.02 eV at +1.", "No run was made at a charge of 0, so a deeper state there isn't ruled out. No run was made at a negative charge, since the search stops where PBEsol shows no level of the defect's own for more electrons, so such a state isn't ruled out. That near the valence-band top, and at so high a charge, (+3/+1) may not lie in the gap at all, given the error of the correction for the cell's size."]}, "run_times": ["HSE06 single point, with a search for lower states, in our DFT code (50 atoms): 265 s on 8 vCPUs (AMD EPYC).", "HSE06 relaxation, with a search for lower states, in our DFT code, 4 runs (50 to 51 atoms): 181 to 963 s each on 8 vCPUs (AMD EPYC, Intel Xeon).", "HSE06 band edges of the host in our DFT code (10 atoms): 12 s on 16 vCPUs (AMD EPYC).", "HSE06 relaxation of the host's own cell in our DFT code (10 atoms): 47 s on 8 vCPUs (AMD EPYC).", "HSE06 band edges of the host in our DFT code (10 atoms): 24 s on 8 vCPUs (AMD EPYC).", "DD-RSH-CAM single point, with a search for lower states, in our DFT code (50 atoms): 837 s on 8 vCPUs (Intel Xeon).", "DD-RSH-CAM relaxation, with a search for lower states, in our DFT code, 4 runs (50 to 51 atoms): 168 to 1,793 s each on 8 vCPUs (AMD EPYC, Intel Xeon).", "DD-RSH-CAM band edges of the host in our DFT code (10 atoms): 14 s on 16 vCPUs (AMD EPYC).", "DD-RSH-CAM relaxation of the host's own cell in our DFT code (10 atoms): 58 s on 8 vCPUs (AMD EPYC).", "DD-RSH-CAM band edges of the host in our DFT code (10 atoms): 74 s on 8 vCPUs (Intel Xeon).", "HSE06 single point of a reference in our DFT code (1 atoms): 11 s on 8 vCPUs (AMD EPYC).", "r²SCAN+rVV10 single point, with a search for lower states, in our DFT code, 3 runs (50 to 51 atoms): 46 to 91 s each on 8 vCPUs (AMD EPYC, Intel Xeon).", "r²SCAN+rVV10 single point of a reference in our DFT code (1 atoms): 3 s on 8 vCPUs (AMD EPYC)."]}